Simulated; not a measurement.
{"formula": "Ba7Bi(BO3)6", "space_group": "R-3", "property": "band gap and magnetic moments under pressure", "method": {"name": "r²SCAN, from cells of slightly less and more volume with the shape and atoms relaxed, at 0 K", "program": "dft", "known_error": "In our tests of r²SCAN on nine mostly stiff crystals without moments, the gap's dE/d ln V was on average 1.0 eV from the measured one and its dE/dP 7 meV per GPa, though a soft crystal's error per GPa can be many times that, and those tests say nothing of a magnet's slopes."}, "notes": ["The slopes leave out spin–orbit coupling, which can change them.", "The remaining notes are on the crystal's structure and ground state.", "r²SCAN can choose the wrong magnetic order, or give one to a crystal that really has none."], "caution": "Some of these results are doubtful; see the notes after them.", "values": {"gap_slope_with_pressure_meV_per_GPa": 6.6, "gap_slope_with_log_volume_eV": -0.39, "least_direct_gap_slope_with_log_volume_eV": -2.09, "log_moment_slope_with_log_volume": null, "hydrostatic_bulk_modulus_GPa": 59.9}, "structure": {"cell": {"a": 13.221, "c": 9.695}, "sites": [["Ba", "3a", 0, 0, 0], ["Ba", "18f", 0.0353, 0.4639, 0.305], ["Bi", "3b", 0, 0, 0.5], ["B", "18f", 0.0571, 0.1972, 0.2479], ["O", "18f", -0.0055, 0.745, 0.8083], ["O", "18f", 0.034, 0.1658, 0.3887], ["O", "18f", 0.0413, 0.8684, 0.1766]], "relaxed_in": "r²SCAN", "starting_structure": "a guess, made by putting other elements into another crystal's structure, and relaxing or resizing it with learned potentials"}, "ground_state": {"method": "r²SCAN", "program": "dft", "energy_above_hull_meV_per_atom": 0, "band_gap_eV": 0.33, "band_gap_with_spin_orbit_eV": 0.33, "magnetic_order": "ferromagnetic", "kind_of_order_is_decided_in_this_method": false}, "notes_on_the_results": {"notes": ["With 1% less and more volume (steps of 0.01 in ln V), and the shape and atoms relaxed, in the same magnetic order, the pressure changes by +0.62 and −0.58 GPa, which is a bulk modulus of 59.9 GPa. Each 1% of volume changes a by 0.45% and c by 0.10%.", "The r²SCAN gap changes by +4 meV when squeezed and by −4 meV when stretched, so dE/d ln V is −0.39 eV and dE/dP is 6.6 meV per GPa.", "The least direct gap changes by +21 meV when squeezed and by −21 meV when stretched, so its dE/d ln V is −2.09 eV and its dE/dP is 34.9 meV per GPa.", "The moments are too weak for a slope, at 0.037 μB per atom. From the squeezed cell to the stretched one, the integral of the spin density's size is 0.037, 0.037 and 0.037 μB per atom.", "A slope of under 1 eV in the volume is within the method's error, so even its sign is unsure.", "The remaining notes are on the crystal's structure and ground state.", "The magnetic order is undecided, since no order with opposed spins was tried.", "In r²SCAN, a gap as narrow as this crystal's is often half the real one, or less.", "By the formula's charges, its Bi has a partly filled s shell, so in the real crystal those ions may split into two valences, and have no moments. In our tests the lowest forms of BaBiO₃, SrBiO₃ and BiO₂ had two Bi sites and no moments."]}, "run_times": {"this_property": ["r²SCAN relaxation in a fixed cell, 5 runs (32 atoms, 100 k-points, spin-polarised): from 27 s (1 step) to 56 s (5 steps) on 16 vCPUs (AMD EPYC), summing to 3.5 min.", "r²SCAN single point with band energies, 3 runs (32 atoms, 100 k-points, bands at 32 k-points, spin-polarised): 28 to 38 s each on 16 vCPUs (AMD EPYC), summing to 99 s.", "Together these used 82 vCPU-minutes."]}}